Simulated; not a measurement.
{"formula": "Y6Ag5", "space_group": "Immm", "property": "relaxed structure and formation energy", "method": {"name": "r²SCAN", "program": "dft", "known_error": "On alloys and other crystals with few anions or none in our tests, it missed measured formation enthalpies by 0.05 eV per atom and volumes by 1.5% on average. Its competing phases and elements may have used any of our builds. Put on one zero, their energies agreed within 0.13 meV per atom in nine of ten, but about one magnetic run in fifty ended in another state."}, "notes": ["A learned potential took the relaxation's first steps, and DFT finished it. No distortion of lower symmetry was looked for, except any that an order of spins or orbitals brings, so the crystal may be unstable against one.", "The hull is built from a list of measured and predicted phases of these elements, in the same method. Most of those were relaxed by a learned potential and then loosely by DFT, which in a few left the potential's cell as it was.", "In our tests the cohesive energies of 22 transition metals missed by 0.4 eV per atom on average, and a compound carries its elements' errors in proportion.", "The states at the Fermi level are averaged over about 0.1 eV.", "A label such as Y1 counts that element's sites, in the structure's order.", "The formation energy is relative to hcp Y (ferromagnetic in r²SCAN, unlike the real metal; the moments lower that metal by about 40 meV per Y atom) and fcc Ag.", "Our list of phases has no other structure of this formula, so none was compared."], "structure": {"cell": {"a": 5.078, "b": 7.245, "c": 15.199}, "sites": [["Y", "4g", 0, 0.2519, 0], ["Y", "8l", 0, 0.2481, 0.3366], ["Ag", "2b", 0, 0.5, 0.5], ["Ag", "4i", 0, 0, 0.1702], ["Ag", "4j", 0.5, 0, 0.3281]], "relaxed_in": "r²SCAN", "before_relaxation": {"source": "a calculated one from the Alexandria database", "space_group": "Immm", "cell": {"a": 5.119, "b": 7.246, "c": 15.319}, "sites": [["Y", "4g", 0, 0.2522, 0], ["Y", "8l", 0, 0.2477, 0.3366], ["Ag", "2b", 0, 0.5, 0.5], ["Ag", "4i", 0, 0, 0.169], ["Ag", "4j", 0.5, 0, 0.3296]]}}, "values": {"formation_energy_eV_per_atom": -0.225, "energy_above_hull_meV_per_atom": 70, "cohesive_energy_eV_per_atom": 3.78, "band_gap_eV": 0.0, "states_at_fermi_level_per_eV_per_atom": 0.72, "unenhanced_sommerfeld_coefficient_mJ_per_K2_per_mol_of_atoms": 1.69, "density_g_per_cm3": 6.37, "volume_Å3_per_atom": 25.42, "magnetic_order": "none", "dimensions_of_bonding": 3, "is_polar": false, "nearest_neighbours_Å": {"Y–Ag": 3.08}, "neighbours": {"Y1": "6 Ag (2 at 3.13 and 4 at 3.17 Å) and 6 Y (4 at 3.55, 1 at 3.60 and 1 at 3.65 Å)", "Y2": "7 Ag at 3.08 to 3.13 Å and 6 Y at 3.55 to 3.66 Å", "Ag1": "8 Y (4 at 3.08 and 4 at 3.13 Å) and 4 Ag at 3.62 Å", "Ag2": "8 Y (2 at 3.10, 4 at 3.13 and 2 at 3.17 Å) and 6 Ag (2 at 3.49 and 4 at 3.62 Å)", "Ag3": "8 Y (2 at 3.10, 4 at 3.11 and 2 at 3.17 Å) and 4 Ag (2 at 3.49 and 2 at 3.62 Å)"}, "lowest_mixture_of_other_formulas": [{"formula": "YAg", "space_group": "Pm-3m", "share_of_atoms": 0.727, "formation_energy_eV_per_atom": -0.323, "structure_is_from": "the Materials Project"}, {"formula": "Y2Ag", "space_group": "Pnma", "share_of_atoms": 0.273, "formation_energy_eV_per_atom": -0.221, "structure_is_by_analogy": true}], "energy_above_that_mixture_meV_per_atom": 70}, "notes_on_the_results": {"notes": ["No lower state came from starting with parallel or opposed spins."]}, "run_times": {"relaxation_and_ground_state": ["The learned potential PET-MAD, first guess at the structure, which DFT may not use (11 atoms): 10 s on 4 vCPUs (Intel Xeon).", "r²SCAN single point, 10 runs (11 atoms): from 7 s (135 k-points, light settings) to 52 s (135 k-points, spin-polarised, light settings) on 4 vCPUs, summing to 3.8 min.", "r²SCAN single point, 2 runs (22 atoms, 64 k-points, spin-polarised, light settings): 13 s each on 16 vCPUs (AMD EPYC).", "r²SCAN relaxation, 2 runs (11 atoms): 7 s (135 k-points, 5 steps) and 10 s (320 k-points, 4 steps) on 16 vCPUs (AMD EPYC).", "r²SCAN single point with band energies (11 atoms, 160 k-points, bands at 162 k-points): 9 s on 16 vCPUs (AMD EPYC).", "Together these used 30 vCPU-minutes."]}}